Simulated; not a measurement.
{"formula": "Sc2FeIn8", "space_group": "P4/mmm", "property": "electric field gradients and quadrupole couplings", "method": {"name": "r²SCAN", "program": "dft", "known_error": "In our tests on 74 crystals, none a known magnet or with a U, 83 quadrupole couplings lay typically 10% from the measured ones, but small ones can be far off, and in four salts with nearly degenerate d orbitals Fe's Mössbauer splittings were mostly 1.6 to 3 times too large."}, "notes": ["The gradients are for atoms at rest. Vzz is the tensor's principal value of largest size. A coupling is the size of eQVzz/h, for the isotope's tabulated quadrupole moment Q (Stone, IAEA, INDC(NDS)-0833, 2021). A site's number counts its element's sites in the structure's order.", "Spin–orbit coupling is left out, which can move the gradients at and beside In. In our tests it moved some heavy elements' by next to nothing, and Bi's in Bi₂Se₃ by over half.", "The gradients are those of the magnetic state, whose order, uneven filling of the orbitals or slight distortion can give a site a gradient or an asymmetry that the structure's symmetry forbids. Where it makes a site's atoms differ, the largest is given. An NQR line leaves out the hyperfine field of that order, which would split it.", "The remaining notes are on the crystal's structure and ground state.", "r²SCAN puts the magnetic metals Cr, Fe and Co too low in energy beside many of their compounds, so one that has been made can seem unstable, most of all where that element is among its competing phases.", "r²SCAN can give a metal moments that are too large, or that the real one lacks, and can choose the wrong order."], "caution": "Some of these results are doubtful; see the notes after them.", "structure": {"cell": {"a": 4.511, "c": 11.911}, "sites": [["Sc", "2g", 0, 0, 0.3125], ["Fe", "1a", 0, 0, 0], ["In", "2e", 0, 0.5, 0.5], ["In", "2h", 0.5, 0.5, 0.3108], ["In", "4i", 0, 0.5, 0.1257]], "relaxed_in": "r²SCAN", "starting_structure": "a guess, made by putting other elements into a known structure and scaling its cell"}, "values": {"sites": {"Sc": {"Vzz_1e21_V_per_m2": -0.18, "asymmetry": 0.0, "isotope": "45Sc", "quadrupole_coupling_size_MHz": 0.949, "highest_NQR_line_MHz": 0.203}, "Fe": {"Vzz_1e21_V_per_m2": 1.34, "asymmetry": 0.0}, "In1": {"Vzz_1e21_V_per_m2": 11.2, "asymmetry": 0.06, "Vzz_axis": "at right angles to c", "isotope": "115In", "quadrupole_coupling_size_MHz": 209, "highest_NQR_line_MHz": 34.9}, "In2": {"Vzz_1e21_V_per_m2": 9.94, "asymmetry": 0.0, "Vzz_axis": "along c", "isotope": "115In", "quadrupole_coupling_size_MHz": 186, "highest_NQR_line_MHz": 30.9}, "In3": {"Vzz_1e21_V_per_m2": 15.9, "asymmetry": 0.44, "Vzz_axis": "at right angles to c", "isotope": "115In", "quadrupole_coupling_size_MHz": 297, "highest_NQR_line_MHz": 48.7}}}, "ground_state": {"method": "r²SCAN", "program": "dft", "energy_above_hull_meV_per_atom": 33, "magnetic_order": "antiferromagnetic"}, "notes_on_the_results": {"notes": ["By Löwdin's projections, In1's p orbital along the axis of Vzz holds 0.58 electrons, and the two across it 0.77 each on average; In2's p orbital along the axis of Vzz holds 0.61 electrons, and the two across it 0.77 each on average; In3's p orbital along the axis of Vzz holds 0.58 electrons, and the two across it 0.80 each on average. These counts move charge from anions to cations, so they compare only between sites with like neighbours, and to about 0.03 electron. In our tests such counts followed large changes of a gradient, but not always those of about 10%.", "At Sc and Fe, a coarser mesh of k-points may change the gradient by up to a quarter, or by 0.04 × 10²¹ V/m² where it is small."]}, "run_times": {"this_property": ["r²SCAN single point with electric field gradients, 2 runs (22 atoms, spin-polarised): 36 s (243 k-points) and 56 s (392 k-points) on 16 vCPUs (AMD EPYC).", "r²SCAN single point (22 atoms, 243 k-points, spin-polarised): 45 s on 16 vCPUs (AMD EPYC).", "Together these used 37 vCPU-minutes."]}}